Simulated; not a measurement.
{"material": "amorphous SiO₂/largely crystalline HfO₂ with an oxide layer of 50% La and 50% Th", "family": "dipole layers between amorphous silica and largely crystalline hafnia", "design": {"dopant": "Th", "codopant": "La", "share": 50}, "added_cations_1e14_per_cm2": {"La": 3.63, "Th": 3.63}, "method": "Learned potentials made this structure. NEP89 quenched the two films, and PET-MAD relaxed them, and then, with every mass set to 25 u, melted the middle of the stack at 5000 K, held it at 3200 K for 4.5 ps, cooled it to 1400 K in 9 ps and then to 100 K, and relaxed it. r²SCAN at 500 eV (PAW, Γ point, dipole correction) then relaxed it for up to 12 steps, towards 0.12 eV/Å. Atoms tagged 0 stayed where the potentials put them, and those tagged 2 moved as one body. The undoped stacks' and crystalline oxides' values were calculated beforehand in the DFT code, with the same PAW files. A threshold shift is the vacuum step of a blank, which is the same stack with a layer of HfO₂, less this stack's.", "check_against_measurements": "This method missed its check: for six elements, differences between mean shifts were 0.32 V off, where 0.25 was allowed and predicting no change gives 0.44. That supports a large change's direction, and not its size. The other quantities are unchecked. No measured shift was compared for Th.", "limits": "There is no silicon channel, gate metal or fixed charge, and the layer was put at the interface by hand. The potentials have no explicit long-range electrostatics. PET-MAD's energies favour large dipoles more than r²SCAN's do, so it probably exaggerates differences between layers. The slab's free faces can set its gap. The melt's height is fixed by an assumed volume for each oxide, which the added thickness mostly repeats.", "note": "This is one small glass. Its step scatters from glass to glass by 0.6 to 1.2 V, depending on the layer, so only the mean of many is a prediction. A state's shares are as the DFT code divides it among the atoms, and another division would give other shares.", "zero_of_the_shifts": "The blank only adds HfO₂ to HfO₂, which should shift nothing, yet its vacuum step lies 0.26 ± 0.05 V from that of the stack with no layer, for an unknown cause. So the zero of these shifts is unsure by about that much, and those from the blank were mostly more negative than the measured ones.", "threshold_shift_of_all_cells_V": {"mean": -0.472, "standard_error": 0.069, "cells": 128, "mean_from_the_stack_with_no_layer": -0.207}, "r2SCAN": {"vacuum_step_hafnia_less_silica_eV": -0.813, "slab_gap_eV": 4.15, "highest_filled_state_shares": {"Si": 0.0, "O": 0.95, "Hf": 0.05, "La": 0.0, "Th": 0.0}, "lowest_empty_state_shares": {"Si": 0.02, "O": 0.37, "Hf": 0.06, "La": 0.28, "Th": 0.26}, "threshold_shift_V": -1.209, "largest_force_left_eV_per_angstrom": 0.651, "dopants": {"La": {"effective_coordination_number": 5.74, "oxygen_bond_angstrom": 2.478, "share_of_its_oxygens_on_Si": 0.52, "share_of_its_oxygens_on_Hf": 0.48}, "Th": {"effective_coordination_number": 5.67, "oxygen_bond_angstrom": 2.337, "share_of_its_oxygens_on_Si": 0.58, "share_of_its_oxygens_on_Hf": 0.38}}, "Si_O_Si_bridges": 38, "oxygens_on_one_Si": 20, "O_O_bonds": 0}, "structure_from_the_learned_potentials": {"cell_angstrom": [10.5, 10.5, 30.0], "elements": "Si O Si O Si O Si Si O O O Si O Si O O O Si O O O O Si O Si O O O O Si O O O O O O Si Si Si Si Si O O O O O Si O O O O O O O O O Si O O O Si Si O O O Si O Si O O Si Si O O Hf Hf O O Hf O Hf O O O O Hf Hf O Hf O Hf O O Hf O O O O O Hf O Hf O O O O Hf O O O O Hf O O Hf O O Hf Hf O O Hf O Hf Hf O Hf O O O Hf O O O Hf O O O O O O Hf Hf O O O La O O La O La O O O O Th Th Th O O La O O Th O", "tags": "0101000011111101111111011001100100101110100001111000001000010100110100101212211221211221122211122111212111112212111122111222121212212212221212221111111111111111111111", "positions_angstrom": [[3.743, 9.258, 7.409], [6.025, 2.635, 11.021], [0.996, 9.025, 6.568], [5.405, 0.195, 9.972], [5.669, 6.847, 7.575], [3.729, 0.395, 7.623], [1.188, 6.043, 6.248], [9.689, 3.949, 6.017], [10.25, 8.204, 12.739], [5.19, 7.859, 14.447], [5.192, 2.877, 15.71], [8.722, 1.22, 9.481], [1.224, 7.779, 10.489], [1.416, 2.132, 13.378], [6.398, 7.084, 9.0], [7.616, 4.286, 12.223], [4.06, 5.334, 13.744], [3.479, 6.086, 12.418], [0.398, 4.468, 9.945], [8.834, 0.021, 10.531], [0.172, 8.727, 17.014], [9.602, 4.024, 14.178], [3.985, 4.706, 6.37], [0.287, 5.81, 12.07], [9.208, 2.488, 14.454], [5.349, 4.508, 5.444], [6.988, 3.467, 7.278], [8.654, 2.63, 10.335], [3.745, 9.59, 11.81], [10.188, 5.199, 8.682], [9.614, 4.097, 7.644], [1.914, 0.755, 12.689], [8.946, 6.193, 8.967], [3.477, 3.138, 6.608], [2.476, 2.739, 14.422], [4.702, 2.614, 8.69], [7.403, 3.533, 10.819], [0.921, 7.381, 12.05], [4.98, 1.743, 10.089], [4.295, 1.884, 7.305], [1.128, 4.542, 11.385], [2.595, 9.152, 6.26], [4.532, 5.652, 7.62], [8.241, 4.316, 5.312], [0.747, 9.041, 8.178], [3.601, 1.704, 10.982], [6.38, 8.919, 14.264], [7.653, 7.01, 11.242], [2.327, 7.189, 12.819], [8.18, 1.117, 6.273], [0.695, 7.567, 5.901], [9.844, 1.242, 8.283], [0.072, 10.287, 6.079], [0.232, 5.026, 5.431], [1.791, 10.346, 10.241], [2.716, 5.594, 5.845], [6.854, 4.629, 6.126], [5.634, 1.477, 6.493], [7.288, 1.22, 8.684], [0.979, 3.164, 12.19], [9.772, 1.103, 6.631], [0.674, 7.293, 16.358], [5.046, 8.304, 7.073], [3.22, 8.6, 8.802], [7.045, 4.716, 9.786], [7.577, 6.24, 9.841], [6.85, 6.189, 6.636], [1.717, 8.929, 9.465], [0.929, 5.877, 7.859], [10.278, 2.436, 5.833], [2.819, 0.329, 11.424], [7.044, 1.832, 7.188], [8.89, 4.882, 17.249], [2.976, 3.114, 22.676], [5.178, 8.126, 19.377], [1.727, 6.606, 24.262], [5.83, 4.86, 24.686], [8.826, 7.024, 18.854], [2.977, 10.19, 20.548], [0.581, 4.857, 24.689], [1.728, 3.108, 24.262], [4.156, 1.425, 21.071], [8.225, 3.108, 22.676], [9.439, 9.957, 18.917], [7.106, 5.104, 14.827], [9.639, 8.356, 23.158], [6.977, 3.109, 24.263], [1.235, 4.249, 19.833], [5.436, 1.67, 19.485], [0.583, 8.357, 24.682], [4.39, 8.36, 23.158], [5.504, 10.11, 22.873], [7.057, 1.222, 20.538], [4.797, 4.984, 18.934], [6.154, 6.313, 19.877], [0.582, 1.359, 24.685], [8.224, 6.611, 22.676], [6.603, 3.455, 19.305], [3.49, 4.706, 16.985], [0.184, 4.392, 18.141], [3.024, 4.862, 24.634], [7.963, 6.738, 20.598], [0.253, 6.605, 22.873], [4.51, 10.248, 19.062], [1.639, 9.164, 19.527], [3.278, 0.859, 16.754], [8.364, 10.141, 20.594], [9.496, 8.307, 21.001], [0.255, 3.109, 22.872], [2.974, 10.108, 22.674], [8.924, 2.158, 16.019], [9.64, 4.856, 23.159], [1.856, 1.344, 19.907], [5.564, 8.496, 17.316], [3.206, 2.841, 16.301], [3.952, 6.755, 18.548], [8.274, 1.362, 24.634], [1.726, 10.107, 24.259], [5.062, 10.428, 16.834], [1.243, 3.04, 17.141], [6.056, 5.405, 17.296], [9.64, 1.359, 23.158], [5.832, 1.358, 24.688], [6.976, 6.609, 24.261], [8.349, 2.965, 20.481], [3.024, 8.359, 24.633], [2.688, 3.166, 20.553], [3.024, 1.36, 24.627], [4.129, 8.532, 21.011], [8.271, 4.86, 24.631], [4.39, 4.86, 23.159], [3.959, 2.986, 18.836], [8.275, 8.359, 24.634], [8.224, 10.11, 22.677], [0.004, 8.195, 18.996], [5.504, 3.109, 22.874], [2.975, 6.609, 22.676], [5.833, 8.361, 24.685], [9.506, 1.359, 21.077], [0.251, 10.108, 22.872], [8.89, 4.895, 20.887], [4.392, 1.359, 23.157], [6.978, 10.109, 24.263], [5.503, 6.611, 22.871], [9.431, 2.819, 18.792], [4.136, 4.603, 20.869], [0.559, 0.932, 18.025], [4.629, 6.765, 11.535], [2.679, 4.993, 11.445], [8.981, 10.24, 12.744], [6.68, 9.445, 12.724], [7.831, 6.945, 16.753], [0.039, 1.554, 14.061], [0.717, 6.433, 17.816], [6.272, 1.213, 17.694], [8.014, 1.836, 13.569], [5.552, 8.677, 10.933], [8.745, 5.972, 13.499], [7.301, 3.384, 16.937], [6.976, 8.702, 20.231], [10.006, 6.703, 15.404], [5.753, 3.581, 13.59], [6.03, 10.248, 15.129], [2.158, 7.369, 15.772], [4.182, 6.555, 15.973], [7.801, 8.185, 14.625]]}, "structure_after_r2SCAN": {"cell_angstrom": [10.5, 10.5, 30.0], "elements": "Si O Si O Si O Si Si O O O Si O Si O O O Si O O O O Si O Si O O O O Si O O O O O O Si Si Si Si Si O O O O O Si O O O O O O O O O Si O O O Si Si O O O Si O Si O O Si Si O O Hf Hf O O Hf O Hf O O O O Hf Hf O Hf O Hf O O Hf O O O O O Hf O Hf O O O O Hf O O O O Hf O O Hf O O Hf Hf O O Hf O Hf Hf O Hf O O O Hf O O O Hf O O O O O O Hf Hf O O O La O O La O La O O O O Th Th Th O O La O O Th O", "tags": "0101000011111101111111011001100100101110100001111000001000010100110100101212211221211221122211122111212111112212111122111222121212212212221212221111111111111111111111", "positions_angstrom": [[3.743, 9.258, 7.409], [5.994, 2.584, 10.985], [0.996, 9.025, 6.568], [5.32, 0.169, 9.892], [5.669, 6.847, 7.575], [3.729, 0.395, 7.623], [1.188, 6.043, 6.248], [9.689, 3.949, 6.017], [10.191, 8.294, 12.625], [5.56, 8.084, 14.592], [4.8, 3.087, 15.694], [8.722, 1.223, 9.495], [1.249, 7.748, 10.465], [1.25, 2.209, 13.343], [6.398, 7.084, 9.0], [7.515, 4.246, 12.183], [4.04, 5.508, 13.751], [3.4, 6.115, 12.397], [0.402, 4.475, 9.923], [8.814, 0.069, 10.582], [-0.344, 9.244, 16.784], [9.59, 4.11, 14.144], [3.985, 4.706, 6.37], [0.204, 5.83, 12.051], [9.063, 2.618, 14.504], [5.349, 4.508, 5.444], [6.988, 3.467, 7.278], [8.633, 2.672, 10.291], [3.692, 9.601, 11.821], [10.188, 5.199, 8.682], [9.614, 4.097, 7.644], [1.868, 0.822, 12.749], [8.946, 6.193, 8.967], [3.477, 3.138, 6.608], [2.229, 3.034, 14.312], [4.702, 2.614, 8.69], [7.343, 3.512, 10.769], [0.847, 7.406, 12.02], [4.93, 1.714, 10.071], [4.295, 1.884, 7.305], [1.044, 4.546, 11.388], [2.595, 9.152, 6.26], [4.532, 5.652, 7.62], [8.241, 4.316, 5.312], [0.747, 9.041, 8.178], [3.57, 1.699, 10.995], [6.215, 9.542, 14.246], [7.638, 6.95, 11.26], [2.239, 7.206, 12.834], [8.18, 1.117, 6.273], [0.695, 7.567, 5.901], [9.844, 1.242, 8.283], [0.072, 10.287, 6.079], [0.232, 5.026, 5.431], [1.757, 10.346, 10.272], [2.716, 5.594, 5.845], [6.854, 4.629, 6.126], [5.634, 1.477, 6.493], [7.288, 1.22, 8.684], [0.78, 3.123, 12.073], [9.772, 1.103, 6.631], [0.217, 7.816, 16.169], [5.046, 8.304, 7.073], [3.22, 8.6, 8.802], [6.994, 4.718, 9.755], [7.564, 6.229, 9.83], [6.85, 6.189, 6.636], [1.714, 8.938, 9.47], [0.929, 5.877, 7.859], [10.278, 2.436, 5.833], [2.758, 0.347, 11.476], [7.044, 1.832, 7.188], [8.478, 5.465, 16.98], [2.369, 3.731, 22.453], [4.635, 8.734, 19.164], [1.12, 7.222, 24.04], [5.223, 5.477, 24.464], [8.269, 7.632, 18.607], [2.413, 10.802, 20.309], [-0.027, 5.473, 24.466], [1.12, 3.725, 24.04], [3.597, 2.036, 20.854], [7.618, 3.724, 22.454], [8.925, 10.541, 18.7], [6.93, 4.968, 14.669], [9.032, 8.973, 22.936], [6.37, 3.725, 24.04], [0.716, 4.854, 19.651], [4.917, 2.22, 19.283], [-0.024, 8.973, 24.46], [3.782, 8.977, 22.935], [4.897, 10.726, 22.65], [6.502, 1.839, 20.388], [4.341, 5.542, 18.707], [5.618, 6.906, 19.679], [-0.025, 1.975, 24.463], [7.617, 7.228, 22.453], [6.076, 4.048, 19.083], [3.134, 5.252, 16.754], [-0.281, 4.953, 17.946], [2.416, 5.478, 24.412], [7.42, 7.35, 20.362], [-0.354, 7.221, 22.65], [3.975, 10.848, 18.869], [1.117, 9.749, 19.273], [2.735, 1.355, 16.661], [7.822, 10.756, 20.36], [8.94, 8.918, 20.78], [-0.352, 3.725, 22.65], [2.367, 10.724, 22.452], [8.786, 2.459, 16.091], [9.033, 5.473, 22.937], [1.315, 1.942, 19.645], [5.023, 9.146, 17.114], [2.791, 3.346, 16.235], [3.497, 7.316, 18.27], [7.667, 1.978, 24.411], [1.119, 10.723, 24.037], [4.586, 11.067, 16.609], [0.823, 3.637, 16.96], [5.65, 5.984, 17.022], [9.033, 1.976, 22.936], [5.225, 1.975, 24.465], [6.369, 7.226, 24.039], [7.796, 3.58, 20.29], [2.417, 8.975, 24.41], [2.154, 3.731, 20.317], [2.417, 1.977, 24.405], [3.559, 9.128, 20.786], [7.664, 5.476, 24.408], [3.782, 5.476, 22.936], [3.457, 3.534, 18.58], [7.668, 8.976, 24.412], [7.617, 10.727, 22.454], [-0.523, 8.777, 18.798], [4.896, 3.726, 22.651], [2.368, 7.226, 22.453], [5.226, 8.978, 24.463], [8.943, 1.968, 20.86], [-0.356, 10.724, 22.65], [8.349, 5.514, 20.688], [3.785, 1.975, 22.934], [6.371, 10.726, 24.041], [4.896, 7.227, 22.649], [8.876, 3.47, 18.605], [3.596, 5.177, 20.607], [0.03, 1.446, 17.657], [4.49, 6.813, 11.454], [2.599, 4.957, 11.519], [8.943, 10.311, 12.87], [6.544, 9.716, 12.637], [7.396, 7.585, 16.459], [-0.11, 1.648, 14.1], [0.231, 6.993, 17.643], [5.897, 1.665, 17.603], [7.824, 1.997, 13.684], [5.516, 8.696, 10.933], [8.57, 5.879, 13.401], [6.975, 3.897, 16.801], [6.429, 9.313, 20.008], [9.589, 7.158, 15.183], [5.534, 3.453, 13.536], [5.343, 10.777, 14.791], [1.699, 7.884, 15.584], [3.786, 7.113, 15.804], [7.719, 9.453, 14.848]]}, "run_times": ["melt and quench of 2 cells with the learned potential PET-MAD, 64 runs (166 atoms): 2,621 to 6,286 s each on 4 vCPUs (AMD EPYC, Intel Xeon).", "r²SCAN relaxation, 128 runs (166 atoms): 142 to 2,035 s each on 16 vCPUs (AMD EPYC, Intel Xeon).", "HSE06 single point, 4 runs (166 atoms): 445 to 639 s each on 16 vCPUs (AMD EPYC)."]}